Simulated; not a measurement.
{"formula": "SrTaO2N", "space_group": "Pmn2_1", "property": "spin–orbit splittings at the band edges", "method": {"name": "r²SCAN with spin–orbit coupling", "program": "dft", "known_error": "In our tests on 11 semiconductors with no atom heavier than tellurium, r²SCAN's split-off energies were typically 5% under the measured ones (in Carrier and Wei, arXiv:cond-mat/0403409), while its gaps are usually too narrow, and its spin splittings have had only one test against measurement (Sakano et al., arXiv:1205.3005)."}, "notes": ["The bands, and so the gap, were made self-consistent with spin–orbit coupling, with no atom moved.", "Coordinates of k are in the reciprocal axes of the conventional cell.", "The remaining notes are on the crystal's structure and ground state.", "The gap in r²SCAN is typically 20 to 30% too narrow, by our tests."], "structure": {"cell": {"a": 7.916, "b": 5.768, "c": 5.748}, "sites": [["Sr", "2a", 0, 0.23, 0], ["Sr", "2a", 0, 0.7669, 0.4982], ["Ta", "4b", 0.2486, 0.2688, 0.493], ["O", "2a", 0, 0.2311, 0.5559], ["O", "2a", 0, 0.7702, 0.9623], ["O", "4b", 0.2262, 0.9979, 0.2665], ["N", "4b", 0.2264, 0.4997, 0.2566]], "relaxed_in": "r²SCAN", "starting_structure": "a calculated one from the Open Quantum Materials Database"}, "values": {"r²SCAN_gap_without_the_coupling_eV": 1.49, "r²SCAN_gap_with_the_coupling_eV": 1.42, "valence_top_at": "near k = (0.04, 0, 0)", "conduction_bottom_at": "near k = (0.04, 0, 0)", "valence_spin_splitting_meV": 1, "valence_spin_splitting_coefficient_α_eV_Å": "under 0.05", "conduction_spin_splitting_meV": 29, "conduction_spin_splitting_coefficient_α_eV_Å": 0.44}, "measured": ["Measured on SrTaO2N (alloy, I4/mcm): band gap 2.2 eV.", "Measured on SrTaO2N (perovskite, I4/mcm): optical gap 2.1 eV (powder, 298 K, diffuse reflectance onset).", "Measured on SrTaO2N (perovskite, I4/mcm): optical gap 2.1 eV (powder, from absorption onset wavelength, diffuse reflectance)."], "ground_state": {"method": "r²SCAN", "program": "dft", "energy_above_hull_meV_per_atom": 0, "magnetic_order": "none"}, "notes_on_the_results": {"notes": ["Without the coupling, neither edge is a threefold level that lies clear of the other bands, so no split-off energy is given.", "Spins at the valence edge: the band's two branches lie within 1 meV of each other. Near Γ they have no splitting that is linear in k, or one with a coefficient under 0.05 eV Å. The fit gives about 0.021, which is too small to be resolved here.", "Spins at the conduction edge: the band's two branches lie 29 meV apart. The edge lies 0.033 Å⁻¹ from Γ, where time reversal makes them meet, and 5.6 meV lower than the band there. Near Γ they part by 2αk, with a linear coefficient α of 0.44 eV Å along [1 0 0] and next to nothing across it. The spins keep mostly to one axis, along [0 1 0]. Their component along it makes up 100% of their squared length, with each direction of k weighted by its splitting squared. Rashba's pattern makes up 53% of the spins' squared length, with the same weights."]}, "run_times": {"this_property": ["r²SCAN+SOC single point with band energies (20 atoms, 36 k-points, with a search for the band edges over many further k-points): 68 s on 16 vCPUs (AMD EPYC)."]}}